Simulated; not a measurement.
{"formula": "BaSr8Ca3", "space_group": "P-31m", "property": "relaxed structure and formation energy", "method": {"name": "r²SCAN", "program": "dft", "known_error": "On alloys and other crystals with few anions or none in our tests, it missed measured formation enthalpies by 0.05 eV per atom and volumes by 1.5% on average. Its competing phases and elements may have used any of our builds. Put on one zero, their energies agreed within 0.13 meV per atom in nine of ten, but about one magnetic run in fifty ended in another state."}, "notes": ["A learned potential took the relaxation's first steps, and DFT finished it. No distortion of lower symmetry was looked for, except any that an order of spins or orbitals brings, so the crystal may be unstable against one.", "The hull is built from a list of measured and predicted phases of these elements, in the same method. Most of those were relaxed by a learned potential and then loosely by DFT, which in a few left the potential's cell as it was.", "The states at the Fermi level are averaged over about 0.1 eV.", "A label such as Sr1 counts that element's sites, in the structure's order.", "The formation energy is relative to bcc Ba, fcc Sr (ferromagnetic in r²SCAN, unlike the real metal; the moments lower that metal by about 8 meV per Sr atom) and fcc Ca.", "Our list of phases has no other structure of this formula, so none was compared."], "caution": "Some of these results are doubtful; see the notes after them.", "values": {"formation_energy_eV_per_atom": 0.01, "energy_above_hull_meV_per_atom": 21, "cohesive_energy_eV_per_atom": 1.88, "band_gap_eV": 0.0, "states_at_fermi_level_per_eV_per_atom": 0.93, "unenhanced_sommerfeld_coefficient_mJ_per_K2_per_mol_of_atoms": 2.2, "density_g_per_cm3": 2.45, "volume_Å3_per_atom": 54.15, "magnetic_order": "ferromagnetic", "kind_of_order_is_decided_in_this_method": true, "net_moment_μB_per_formula_unit": 1.6, "dimensions_of_bonding": 3, "is_polar": false, "nearest_neighbours_Å": {"Sr–Ca": 4.12, "Ba–Sr": 4.25}, "neighbours": {"Ba": "12 Sr (6 at 4.25 and 6 at 4.38 Å) [cuboctahedron]", "Sr1": "3 Ba at 4.25 Å and 9 Sr (3 at 4.25 and 6 at 4.36 Å) [cuboctahedron]", "Sr2": "3 Ca (2 at 4.12 and 1 at 4.13 Å), 8 Sr (4 at 4.23, 2 at 4.28 and 2 at 4.36 Å) and 1 Ba at 4.38 Å [anticuboctahedron]", "Ca1": "6 Sr at 4.13 Å and 6 Ca at 4.25 Å [cuboctahedron]", "Ca2": "6 Sr at 4.12 Å and 6 Ca at 4.25 Å [cuboctahedron]"}, "lowest_mixture_of_other_formulas": [{"formula": "Sr2Ca", "space_group": "P-3m1", "share_of_atoms": 0.75, "formation_energy_eV_per_atom": -0.01, "structure_is_from": "our own calculations"}, {"formula": "BaSr", "space_group": "C2/m", "share_of_atoms": 0.156, "formation_energy_eV_per_atom": -0.016, "structure_is_by_analogy": true}, {"formula": "BaSr17", "space_group": "C2/m", "share_of_atoms": 0.094, "formation_energy_eV_per_atom": -0.006, "structure_is_by_analogy": true}], "energy_above_that_mixture_meV_per_atom": 21}, "structure": {"cell": {"a": 7.359, "c": 13.856}, "sites": [["Ba", "1a", 0, 0, 0], ["Sr", "2c", "1/3", "2/3", 0], ["Sr", "6k", 0.3356, 0, 0.2608], ["Ca", "1b", 0, 0, 0.5], ["Ca", "2d", "1/3", "2/3", 0.5]], "relaxed_in": "r²SCAN", "before_relaxation": {"source": "a calculated one from the Alexandria database", "space_group": "P-31m", "cell": {"a": 7.266, "c": 13.695}, "sites": [["Ba", "1a", 0, 0, 0], ["Sr", "2c", "1/3", "2/3", 0], ["Sr", "6k", 0.3343, 0, 0.2593], ["Ca", "1b", 0, 0, 0.5], ["Ca", "2d", "1/3", "2/3", 0.5]]}}, "notes_on_the_results": {"notes": ["The relaxed crystal is itself among the listed phases, one from Alexandria.", "DFT often gives a metal weak moments that the real one lacks, so this one's may not be real."]}, "run_times": {"relaxation_and_ground_state": ["The learned potential PET-MAD, first guess at the structure, which DFT may not use (12 atoms): 8 s on 4 vCPUs (Intel Xeon).", "r²SCAN single point, 2 runs (12 atoms): 12 s (75 k-points, light settings) and 68 s (18 k-points, spin-polarised) on 4 vCPUs (AMD EPYC).", "r²SCAN single point, 8 runs (spin-polarised, light settings): from 20 s (12 atoms, 75 k-points) to 3.0 min (24 atoms, 54 k-points) on 16 vCPUs (AMD EPYC), summing to 7.3 min.", "r²SCAN relaxation, 6 runs: from 16 s (12 atoms, 75 k-points, 5 steps) to 95 s (24 atoms, 48 k-points, spin-polarised, 4 steps) on 16 vCPUs (AMD EPYC), summing to 5.9 min.", "r²SCAN relaxation, 3 runs (24 atoms, spin-polarised): from 13 min (98 k-points, 2 steps) to 20 min (48 k-points, 7 steps) on 32 vCPUs (AMD EPYC), summing to 49 min.", "r²SCAN single point with band energies (12 atoms, 196 k-points, bands at 68 k-points, spin-polarised): 82 s on 16 vCPUs (AMD EPYC).", "Together these used 30 vCPU-hours."]}}